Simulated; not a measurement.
{"formula": "Cu2SiSeS2", "space_group": "Imm2", "property": "point defect", "of": {"defect": "S on Se's site"}, "method": {"name": "HSE06 supercell at one k-point, with the atoms held where r²SCAN left them after a search in PBEsol, and corrected for its size", "program": "VASP 6.6.1, with our DFT code for the band gap and the permittivities, and pydefect 0.10.1 for the correction", "known_error": "This sort of defect wasn't checked systematically, but donors' levels deeper than 0.1 eV were 0.3 eV from measured ones on average, and anion vacancies' 0.5 eV."}, "notes": ["Charges from +2 to −2 were calculated, in a supercell of 54 atoms whose images lie 11.1 Å apart. There, at one mean-value k-point, away from Γ, VASP relaxed 15 defect structures with PBEsol, and then, with r²SCAN, the best at each charge that the defect held. A relaxation stops, often at its first step in the second functional, once it is predicted to gain under 4 meV more in the first or 8 meV in the second, and that gain is counted. One that runs out of steps may have up to 50 meV left. The size correction (after Kumagai and Oba) uses a static permittivity of 9.8 to 12.5 by axis.", "An electron that might trap itself beside it wasn't sought. Only the nearest neighbours are listed, so longer bonds may be left out.", "The remaining notes are on the crystal's structure and ground state.", "r²SCAN puts Cu's and Ag's filled d levels too high, so such a compound's gap is typically 0.6 to 1.1 eV too narrow, and can close."], "caution": "Some of these results are doubtful; see the notes after them.", "structure": {"cell": {"a": 3.745, "b": 11.056, "c": 5.371}, "sites": [["Cu", "4d", 0, 0.3252, 0], ["Si", "2a", 0, 0, 0.0602], ["Se", "2b", 0, 0.5, 0.2856], ["S", "4d", 0, 0.1631, 0.2632]], "relaxed_in": "r²SCAN", "starting_structure": "a calculated one, made by putting other elements into a structure from the Materials Project or the Crystallography Open Database and relaxing it with the learned potential PET-OMat"}, "values": {"host_band_gap_eV": 1.26, "stable_charges": [0], "transition_levels": []}, "ground_state": {"method": "r²SCAN", "program": "our DFT code", "energy_above_hull_meV_per_atom": 5, "magnetic_order": "none"}, "notes_on_the_results": {"notes": ["VASP then ran HSE06 on two of the defect's structures and on the perfect cell, with the atoms held. Those are the states that were stable in r²SCAN or might become so, and the hybrid hasn't tested any other charge. The valence-band top is the perfect cell's highest level, moved by r²SCAN's step from its k-point to the true top, and the gap of 1.3 eV is HSE06's by our DFT code.", "The defect is neutral at every Fermi level, with no level found in the gap. No positive state was found to be stable in the gap. No negative state was found to be stable in the gap (though the crossing (0/−1) lies only 0.38 eV inside the conduction band).", "Counting from the valence-band top, the study from r²SCAN's energies, in the same gap, has no level in the gap.", "At a charge of 0, it has 2 Si at 2.27 Å and 2 Cu at 2.34 to 2.40 Å, where Se had 2 Si at 2.38 Å and 2 Cu at 2.47 Å.", "Another form of this crystal is 5 meV per atom lower, so this one may be unstable to a distortion that this supercell can't hold."]}, "run_times": {"this_property": ["Our DFT code, r²SCAN single point (6 atoms, 72 k-points): 6 s on 4 vCPUs (Intel Xeon 6975P-C).", "Our DFT code, HSE06 single point with band energies (6 atoms, 135 k-points, bands at 1 k-point): 36 s on 16 vCPUs (AMD EPYC).", "Our DFT code, r²SCAN single point with band energies (6 atoms, 243 k-points, bands at 4 k-points): 10 s on 4 vCPUs (AMD EPYC).", "Our DFT code, r²SCAN DFPT Γ-point phonons, permittivity and Born charges with their ground state (6 atoms, 320 k-points, further k-points of its own for the field's response): 2.4 min on 4 vCPUs (Intel Xeon 6975P-C).", "pydefect, finite-size charge corrections, 16 runs: 2 to 3 s each on 4 vCPUs, summing to 39 s.", "Its runs, timed or not, include those on the perfect crystal, and the semilocal search for the defect's structures."]}}